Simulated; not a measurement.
{"formula": "C24H16Cu2FeI4N8", "space_group": "P-1", "property": "orbital make-up of the electronic states", "method": {"name": "r²SCAN+rVV10, with Löwdin's projections of the states", "program": "our DFT code", "known_error": "In our tests on 61 crystals, our DFT code and VASP agreed within 0.05 eV on a centre and 1 point on a share nine times in ten, but another choice of orbitals often changes a share by 10 to 60% of itself, and typically moves a centre by 0.1 eV, or by 0.3 for an early metal's d and 0.7 for a metal's p."}, "notes": ["Our DFT code projects the states on free atoms' orbitals, made orthogonal by Löwdin's method, and our own script averages over energy, so counts and shares are approximate.", "A shell's centre is the mean energy of the middle 80% of its filled states, over all its element's atoms, and its marks are the means around their 10% and 90% points. Its count includes its share of the bonds, so a formally empty shell has one too.", "Energies are from the valence-band top, and states are counted down to −12 eV. A shell may have gaps between its marks, so its centre is a mean and needn't be a level. Weight in a distant band can pull a mark far out, and the centre too.", "The shares of the highest filled and the lowest empty state are means over any states that are degenerate with them. Those within 0.3 eV can differ, since a flatter band nearby can outweigh that state.", "The rest of the states lies in shells that aren't named, such as most elements' outer s, or in no orbital, as between the atoms. Most metals' empty p shells aren't projected on, so their neighbours' counts and shares take in part of that weight.", "These states are calculated without spin–orbit coupling, which would split I 5p.", "The remaining notes are on the crystal's structure and ground state.", "r²SCAN+rVV10 puts Cu's and Ag's filled d levels too high, so such a compound's gap is typically 0.6 to 1.1 eV too narrow, and can close."], "caution": "Some of these results are doubtful; see the notes after them.", "structure": {"cell": {"a": 7.878, "b": 8.448, "c": 10.18, "alpha": 91.17, "beta": 91.51, "gamma": 92.11}, "sites": [["Cu", "2i", 0.487, 0.7226, 0.8223], ["Fe", "1a", 0, 0, 0], ["C", "2i", 0.0186, 0.5608, 0.1961], ["C", "2i", 0.0287, 0.6818, 0.1067], ["C", "2i", 0.0365, 0.4071, 0.6783], ["C", "2i", 0.0592, 0.1355, 0.7405], ["C", "2i", 0.0754, 0.2523, 0.6471], ["C", "2i", 0.2889, 0.8212, 0.8732], ["C", "2i", 0.2935, 0.1823, 0.1465], ["C", "2i", 0.4197, 0.7176, 0.3635], ["C", "2i", 0.4427, 0.3728, 0.8661], ["C", "2i", 0.4363, 0.5596, 0.3291], ["C", "2i", 0.4622, 0.2127, 0.8404], ["C", "2i", 0.4681, 0.8349, 0.2773], ["N", "2i", 0.0096, 0.1681, 0.8633], ["N", "2i", 0.1762, 0.8902, 0.916], ["N", "2i", 0.172, 0.1173, 0.1003], ["N", "2i", 0.4948, 0.486, 0.784], ["H", "2i", 0.0542, 0.4421, 0.1684], ["H", "2i", 0.0491, 0.5007, 0.6078], ["H", "2i", 0.0703, 0.661, 0.0079], ["H", "2i", 0.0881, 0.0139, 0.7191], ["H", "2i", 0.3826, 0.4125, 0.9549], ["H", "2i", 0.3937, 0.4663, 0.3931], ["H", "2i", 0.4204, 0.126, 0.9106], ["H", "2i", 0.4541, 0.9595, 0.3001], ["I", "2i", 0.1602, 0.199, 0.4583], ["I", "2i", 0.3315, 0.7688, 0.552]], "relaxed_in": "r²SCAN+rVV10", "starting_structure": "a measured one from the Crystallography Open Database"}, "values": {"filled_shells": {"Cu 3d": {"electrons_per_atom": 9.6, "centre_eV": -1.68, "lower_mark_eV": -4.3, "upper_mark_eV": -0.8}, "Fe 3d": {"electrons_per_atom": 6.5, "centre_eV": -1.07, "lower_mark_eV": -5.8, "upper_mark_eV": 0.0}, "C 2p": {"electrons_per_atom": 2.6, "centre_eV": -5.69, "lower_mark_eV": -9.4, "upper_mark_eV": -2.6}, "N 2p": {"electrons_per_atom": 3.5, "centre_eV": -5.3, "lower_mark_eV": -8.9, "upper_mark_eV": -2.9}, "H 1s": {"electrons_per_atom": 0.6, "centre_eV": -7.08, "lower_mark_eV": -10.0, "upper_mark_eV": -4.4}, "I 5p": {"electrons_per_atom": 4.9, "centre_eV": -3.0, "lower_mark_eV": -5.9, "upper_mark_eV": -1.6}}, "shares_within_0.3_eV_of_the_valence_band_top_percent": {"Fe 3d": 72, "C 2p": 13, "Cu 3d": 9, "N 2p": 3, "the rest": 2}, "shares_within_0.3_eV_of_the_conduction_band_bottom_percent": {"C 2p": 63, "N 2p": 24, "I 5p": 3, "H 1s": 1, "Cu 3d": 1, "Fe 3d": 1, "the rest": 8}, "shares_of_the_highest_filled_state_percent": {"Fe 3d": 63, "Cu 3d": 18, "C 2p": 11, "N 2p": 5, "the rest": 3}, "shares_of_the_lowest_empty_state_percent": {"C 2p": 59, "N 2p": 23, "I 5p": 5, "H 1s": 1, "Cu 3d": 1, "the rest": 12}}, "ground_state": {"method": "r²SCAN+rVV10", "program": "our DFT code", "energy_above_hull_meV_per_atom": 332, "magnetic_order": "none"}, "notes_on_the_results": {"notes": ["What a shell has below the lowest energy that is counted, as in the 2s bands of N, O and F, is left out, so its count can be short. That limit may run through a band here, so the marks and centres of H 1s may depend on it.", "The remaining notes are on the crystal's structure and ground state.", "Its volume ends 10% smaller and its cell's a ends 6% shorter than in the measured structure from which it began. The calculation leaves out thermal and zero-point expansion.", "An atom of Fe has a shortest bond of 1.91 Å, against 2.17 in the starting structure. So it may have ended in a lower spin state than the real crystal's, and then the structure, moments and gap aren't the real one's."]}, "run_times": {"this_property": ["Our DFT code, r²SCAN+rVV10 single point with density of states (55 atoms, 36 k-points, 294-point k-mesh for the density of states): 3.4 min on 16 vCPUs (AMD EPYC)."]}}